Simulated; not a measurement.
{"formula": "CsLuMnSe3", "space_group": "Cmcm", "property": "band gap", "method": {"name": "HSE06, without phonons or spin–orbit coupling", "program": "dft", "known_error": "In our tests on eight chalcogenides of divalent manganese, HSE06 missed the measured gap by 0.3 eV on average, and was about 1 eV too narrow in the one oxide."}, "notes": ["Whether the gap is direct is judged in the zone of the magnetic cell, which is twice as large as the crystal's primitive cell and folds its bands.", "Excitations within a partly filled d shell can absorb light far below this gap.", "The remaining notes are on the crystal's structure and ground state.", "r²SCAN+rVV10 can choose the wrong magnetic order, or give one to a crystal that really has none."], "structure": {"cell": {"a": 4.098, "b": 15.82, "c": 10.822}, "sites": [["Cs", "4c", 0, 0.2596, 0.25], ["Lu", "4a", 0, 0, 0], ["Mn", "4c", 0, 0.5409, 0.25], ["Se", "4c", 0, 0.9468, 0.25], ["Se", "8f", 0, 0.3822, 0.551]], "relaxed_in": "r²SCAN+rVV10", "starting_structure": "a calculated one, made by putting other elements into a structure from the Materials Project or the Crystallography Open Database and relaxing it with the learned potential PET-OMat"}, "values": {"band_gap_eV": 3.06, "gap_type": "indirect", "least_direct_gap_eV": 3.1}, "ground_state": {"method": "r²SCAN+rVV10", "program": "dft", "energy_above_hull_meV_per_atom": 0, "band_gap_eV": 2.18, "magnetic_order": "antiferromagnetic"}, "run_times": {"this_property": ["HSE06 single point with band energies (24 atoms, 12 k-points, bands at 9 k-points, spin-polarised): 2.8 min on 32 vCPUs (Intel Xeon)."]}}